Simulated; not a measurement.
{"formula": "LaSbO4", "space_group": "I4_1/a", "property": "relaxed structure and formation energy", "method": {"name": "r²SCAN", "program": "dft", "known_error": "On oxides and halides in our tests, it missed measured formation enthalpies by 0.07 eV per atom and volumes by 1% on average. Its competing phases and elements may have used any of our builds. Put on one zero, their energies agreed within 0.13 meV per atom in nine of ten, but about one magnetic run in fifty ended in another state."}, "notes": ["A learned potential took the relaxation's first steps, and DFT finished it. No distortion of lower symmetry was looked for, except any that an order of spins or orbitals brings, so the crystal may be unstable against one.", "The values with spin–orbit coupling rest on a further run, with no atom moved. All the others leave it out.", "The hull is built from a list of measured and predicted phases of these elements, in the same method. Most of those were relaxed by a learned potential and then loosely by DFT, which in a few left the potential's cell as it was.", "The formation energy is relative to double hcp La, rhombohedral Sb and O₂ molecules.", "The gap in r²SCAN is typically 20 to 30% too narrow, by our tests."], "structure": {"origin_choice": 2, "cell": {"a": 5.425, "c": 11.72}, "sites": [["La", "4a", 0, 0.25, 0.125], ["Sb", "4b", 0, 0.25, 0.625], ["O", "16f", 0.1647, 0.0039, 0.7102]], "relaxed_in": "r²SCAN", "before_relaxation": {"source": "a calculated one from the Alexandria database", "space_group": "I4_1/a", "origin_choice": 2, "cell": {"a": 5.463, "c": 11.795}, "sites": [["La", "4a", 0, 0.25, 0.125], ["Sb", "4b", 0, 0.25, 0.625], ["O", "16f", 0.1675, 0.0023, 0.7106]]}}, "values": {"formation_energy_eV_per_atom": -2.529, "energy_above_hull_meV_per_atom": 52, "cohesive_energy_eV_per_atom": 5.5, "band_gap_eV": 3.49, "gap_is_direct": false, "least_direct_gap_eV": 3.51, "density_g_per_cm3": 6.25, "volume_Å3_per_atom": 14.37, "magnetic_order": "none", "formation_energy_with_spin_orbit_eV_per_atom": -2.523, "band_gap_with_spin_orbit_eV": 3.49, "least_direct_gap_with_spin_orbit_eV": 3.49, "dimensions_of_bonding": 3, "is_polar": false, "nearest_neighbours_Å": {"Sb–O": 1.89, "La–O": 2.49}, "neighbours": {"La": "8 O (4 at 2.49 and 4 at 2.53 Å) [LaO₈ triangular dodecahedron]", "Sb": "4 O at 1.89 Å [SbO₄ tetrahedron, angles 106 to 116°]", "O": "1 Sb at 1.89 Å and 2 La at 2.49 and 2.53 Å"}, "shortest_distances_of_other_pairs_Å": {"La–Sb": 3.84, "La–La": 3.99, "Sb–Sb": 3.99}, "lowest_mixture_of_other_formulas": [{"formula": "LaSb3O9", "space_group": "Cmcm", "share_of_atoms": 0.542, "formation_energy_eV_per_atom": -2.013, "structure_is_from": "the Materials Project"}, {"formula": "La3SbO7", "space_group": "Cmcm", "share_of_atoms": 0.458, "formation_energy_eV_per_atom": -3.158, "structure_is_from": "the Materials Project"}], "energy_above_that_mixture_meV_per_atom": 9}, "notes_on_the_results": {"notes": ["Through its 8 O, La shares edges with 4 La, and corners with 8 Sb. Through its 4 O, Sb shares corners with 8 La.", "The crystal lies 52 meV per atom above another structure of this formula, one from the Materials Project in space group P2_1/c. That structure has a formation energy of −2.580 eV per atom and 14.9 Å³ per atom, and is listed with 24 atoms in its primitive cell. On its own mesh of k-points, that structure's gap is 3.9 eV in r²SCAN. The Materials Project or the COD lists a sample in that space group.", "The relaxed crystal is itself among the listed phases, one built by analogy with a form of LaAsO₄.", "No moments survive from a start with parallel spins.", "The band gap is indirect, from a point near k = (0.03, 0.37, 1) to Γ. The least direct gap lies at Γ. Here k is in the reciprocal axes of the conventional cell."]}, "run_times": {"relaxation_and_ground_state": ["The learned potential PET-MAD, first guess at the structure, which DFT may not use (12 atoms): 17 s on 4 vCPUs (Intel Xeon).", "r²SCAN single point, 3 runs (12 atoms): from 8 s (32 k-points) to 21 s (245 k-points) on 4 vCPUs (Intel Xeon), summing to 42 s.", "r²SCAN relaxation (12 atoms, 75 k-points, 5 steps): 20 s on 4 vCPUs (Intel Xeon).", "r²SCAN single point with band energies, 2 runs (12 atoms, 75 k-points): 11 s (bands at 13 k-points) and 18 s (bands at 50 k-points) on 4 vCPUs (Intel Xeon).", "r²SCAN+SOC single point with band energies (12 atoms, 32 k-points, bands at 9 k-points): 23 s on 4 vCPUs (Intel Xeon).", "Together these used 8.7 vCPU-minutes."]}}